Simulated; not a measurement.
{"formula": "LiNbO3", "space_group": "R-3", "property": "point defect", "of": {"defect": "Cl on O's site"}, "method": {"name": "r²SCAN supercell at one k-point, searched from several starting structures in PBEsol, relaxed in VASP, given its energies by single points in our DFT code, corrected for its size, and set against HSE06's band edges", "program": "VASP 6.6.1 for the supercells' structures, with our DFT code for their energies, our DFT code for the band edges and the permittivity, and pydefect 0.10.1 for the correction", "known_error": "Twenty donors' levels were 0.15 eV from measured ones on average, but the seven deeper than 0.1 eV were 0.4 off and the worst 1.4; formation energies were 0.5 eV off for Schottky and Frenkel pairs, nearly all in halides, and a like calculation of neutral oxygen vacancies was 0.8 eV off. All those tests but the oxygen vacancies' had VASP's energies for the supercells, and not our DFT code's. The cells weren't relaxed again in our DFT code, which would usually change the energies only slightly. A capture's relaxation and emission peak are more sensitive to that."}, "notes": ["Charges from +1 to −1 were calculated, in a supercell of 80 atoms whose images lie 10.4 Å apart. There, at one mean-value k-point, away from Γ, VASP relaxed eleven defect structures with PBEsol, and then, with r²SCAN, the best at each charge that the defect held. A relaxation stops, often at its first step in the second functional, once it is predicted to gain under 4 meV more in the first or 8 meV in the second, and that gain is counted. One that runs out of steps may have up to 50 meV left. The size correction (after Kumagai and Oba) uses a static permittivity of 11 to 27 by axis.", "Only the nearest neighbours are listed, so longer bonds may be left out. In such a compound of Nb, HSE06's gap may be too wide as well as too narrow, and the levels' depths err with it. The edges' error also passes into the formation energies of charged states, and of those with a shallow or localised carrier.", "The remaining notes are on the crystal's structure and ground state.", "A real form can lie above another if it is made at high pressure or temperature. DFT can also misrank two forms, as r²SCAN puts rutile above anatase, and hcp Co above bcc.", "In a wide-gap oxide of Ti, V, Nb, Ta, Mo or W, the gap in r²SCAN is typically 0 to 15% below the measured edge of absorption, by our tests."], "caution": "Some of these results are doubtful; see the notes after them.", "values": {"host_band_gap_eV": 5.5, "stable_charges": [1, 0, -1], "transition_levels": [{"charges": "+1/0", "above_valence_band_eV": 4.13, "below_conduction_band_eV": 1.37, "kind": "electron localised at the defect"}, {"charges": "0/-1", "above_valence_band_eV": null, "below_conduction_band_eV": null}], "formation_energy_with_fermi_level_at_valence_band_top_eV": {"+1": -2.33, "0": 1.8, "-1": 6.56}, "formation_energy_with_fermi_level_in_mid_gap_eV": 0.42, "growth_for_these_energies": {"favours_the_defect": "most", "chemical_potentials_from_elements_at_0_K_eV": {"Cl": -2.27, "O": -3.42}, "in_equilibrium_with": ["solid Li₃NbO₄ from the Materials Project", "solid LiCl from the Materials Project", "solid LiNbO₂ from the Materials Project"]}, "unpaired_electrons": {"+1": 0, "0": 1, "-1": 0}, "capture_of_a_carrier": {"charge_before": 0, "captures": "hole", "zero_phonon_line_eV": 4.13, "relaxation_energy_eV": 1.17, "mean_phonon_energy_meV": 63, "huang_rhys_factor": 18.7, "classical_barrier_to_nonradiative_capture_eV": 1.87, "emission_peak_if_radiative_eV": 2.96, "emission_width_at_300_K_eV": 0.7}}, "structure": {"cell": {"a": 5.209, "c": 14.218}, "sites": [["Li", "6c", 0, 0, 0.1432], ["Nb", "6c", 0, 0, 0.3562], ["O", "18f", 0.0289, 0.3173, 0.2556]], "relaxed_in": "r²SCAN", "starting_structure": "a measured one from the Crystallography Open Database"}, "ground_state": {"method": "r²SCAN", "program": "our DFT code", "energy_above_hull_meV_per_atom": 31, "magnetic_order": "none"}, "notes_on_the_results": {"notes": ["Aligned by the mean electrostatic potential, HSE06's valence-band top lies 0.72 eV below r²SCAN's, and its conduction-band bottom 0.42 eV above r²SCAN's, whose gap is 4.36 eV with the supercell's settings. Unless it is said below, a deep level stays put while those edges move, so its depth changes by that edge's shift.", "The formation energies and levels are from single points in our DFT code with r²SCAN, at the same k-point, on the structures that VASP relaxed: the perfect cell's and the defect's at charges of +1, 0 and −1, and also as the trapped electron distorts it. The elements' energies are our DFT code's too, as the chemical potentials are. The structures, the spins, the orbitals that decide which states count and the relaxation that follows a capture are VASP's. So are r²SCAN's own gap and band edges above, and the energy by which the perfect crystal traps a carrier, which therefore compares only roughly with the energies here.", "At the level (+1/0) the electron is localised on a pair of Nb that were 2.97 Å apart. Its energy is taken from the orbital that it fills, in the distorted cell with that orbital empty, since r²SCAN would spread it out, and moves with the conduction-band bottom from r²SCAN to HSE06. The level (0/−1) isn't settled, since if the localised electron comes out too deep, it comes out too near the conduction band. The crossing (+1/−1) doesn't depend on that, and lies 4.44 eV above the valence-band top.", "At a charge of +1, it has 2 Li at 2.28 to 2.42 Å and 2 Nb at 2.44 to 2.58 Å, where O had 2 Nb at 1.88 to 2.13 Å and 2 Li at 2.14 to 2.25 Å, and lies 0.4 Å off the site. At a charge of −1, it has 2 Li at 2.30 to 2.37 Å and 2 Nb at 2.50 to 2.56 Å, where O had 2 Nb at 1.88 to 2.13 Å and 2 Li at 2.14 to 2.25 Å, and lies 0.4 Å off the site. At a charge of 0 the defect has the localised electron. It is shared by two Nb, which close from 2.97 to 2.78 Å and hold 44% and 29% of its orbital.", "These energies put the crystal 4 meV per atom above its competing phases of other formulas, which is within the functional's error, so it is taken as level with them, which narrows the chemical potentials' range or fixes them.", "At a charge of 0 the defect can capture a hole from the valence-band top, which frees 4.13 eV. The atoms then move, by 2.3 amu^½ Å in mass-weighted distance, and give 1.17 eV to phonons, so the emission peaks at 2.96 eV. Of that relaxation, 0.39 eV is the correction for the cell's size, mostly for the ions' polarisation beyond it. The motion and its forces are only those within the cell. By the forces that set off that motion, the phonons' mean energy is 63 meV, and so the Huang–Rhys factor is 19. That makes the band 0.64 eV wide at half its height in the cold, and 0.70 eV at 300 K. The two states' parabolas cross 1.9 eV up, which is the classical barrier to capture without light. Any error in HSE06's gap passes into these energies. Stiff modes rule the phonons' mean energy, so the Huang–Rhys factor is a lower bound. The hole is taken from its band's edge, though by this method it first traps itself in this crystal, by 0.77 eV, which would lower the zero-phonon line by as much. In our tests in GaN, this method's emission peaks were 0.15 to 0.9 eV too low.", "By this method an electron also traps itself in the perfect crystal, by 0.84 eV, so no more than the rest of its depth binds it to the defect.", "These numbers aren't settled, and are only for information. Counted from the valence-band top, the runs put the level (0/−1) at 4.75 eV.", "Cl₂ and O₂ are taken as no richer than at 1000 K and 1 bar, and all else is at 0 K. With the Fermi level less than 2.33 eV above the valence-band top its energy is below zero, so it would form until it had pushed the Fermi level back.", "The remaining notes are on the crystal's structure and ground state.", "The crystal lies 31 meV per atom above another structure of this formula, a measured one (COD 2101175) in space group R3c."]}, "run_times": {"this_property": ["Our DFT code, r²SCAN single point, 6 runs: from 4 s (10 atoms, 98 k-points) to 86 s (80 atoms, 1 k-point, spin-polarised) on 4 vCPUs, summing to 3.7 min.", "Our DFT code, HSE06 single point with band energies (10 atoms, 4×4×4 k-mesh, bands at 3 k-points): 20 s on 16 vCPUs (AMD EPYC).", "Our DFT code, r²SCAN single point with band energies, 2 runs (10 atoms, 196 k-points): 6 s (bands at 4 k-points) and 14 s (bands at 18 k-points) on 4 vCPUs.", "Our DFT code, r²SCAN DFPT Γ-point phonons, permittivity and Born charges with their ground state (10 atoms, 98 k-points, further k-points of its own for the field's response): 13 s on 16 vCPUs (AMD EPYC).", "pydefect, finite-size charge corrections, 14 runs: 2 to 4 s each on 4 vCPUs, summing to 39 s.", "Its runs, timed or not, include those on the perfect crystal, and any on an element, but not those behind its hull of competing phases."]}}